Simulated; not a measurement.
{"subject": "Segregation of F to the coincidence interface of Ru(0001) with N-terminated TiN(111)", "series": ["Guests at the coincidence interface of Ru(0001) with N-terminated TiN(111), in which the guest changes", "F at the interfaces of Ru (hcp), in which the other material or the faces that meet changes"], "method": "Plane-wave PAW r²SCAN, at a cutoff of 570 eV, with no spin–orbit coupling, zero-point energy or entropy. The periodic cell has 187 sites and one guest for every 1.01 nm² of the interface, 10.8 Å from its images. Its size is fixed, and its second interface, whose atoms are held, is 12.3 Å away across the Ru. The learned potential PET-MAD proposed forms at the interface from 84 starts. r²SCAN relaxed 8 of those forms, mostly the likeliest to be lowest. The perfect crystal, in a cell of 96 sites, was searched likewise. The starts had the guest both on sites and in holes, and an atom that it replaces goes to the perfect crystal. A guest beside a vacancy wasn't tried, and a large one may lie lower there. Nor was it tried on the sites of the TiN or inside that, where it may lie lower. Relaxations ran to 0.015 eV/Å, looser than the program's default, on 4 k-points with a Gaussian smearing of 0.25 eV. Each energy is a single point on 27 k-points, at a smearing of 0.15 eV, with a search for lower electronic states, extrapolated to no smearing. In those the program solves a few k-points and interpolates to the rest, which isn't its default, and the search's trials take a coarser mesh. The other cells' meshes are about as dense. The other methods are such single points on r²SCAN's lowest structures, scaled to their own volume of Ru: PBEsol (510 eV, lengths × 0.9954) and RPBE (510 eV, lengths × 1.0116). Neighbours are an element's atoms up to 1.25 times as far as its nearest. A segregation energy is a form's energy less that of the guest's lowest form in the perfect crystal, so a negative one means that the interface binds it. Whether the guest would dissolve or precipitate isn't tested.", "known_errors": "In our tests on 6 cases at interfaces, twice the area moved the lowest segregation energy by 0.04 eV on average (8% of the mean size, and at most 0.11 eV), and the change in the work of separation by 0.07 eV on average (8% of the mean size, and at most 0.18 eV). Harder searches on other potentials found a form over 0.05 eV lower, in the bulk or at the interface, in none of 20 random cases, and on the faces in 4 of 20. None of those tests had a compound wire or SiO2. ", "lab_check": "Too few measurements could be compared to pass or fail our segregation energies at interfaces. Against the only one, a loosely measured enthalpy at Al's interface with Al₂O₃, r²SCAN bound the guest too weakly, by 57% of the measured size.", "clean_interface": {"method": "r²SCAN", "surface_cells_of_wire_and_partner": [16, 13], "angle_between_their_shortest_lattice_vectors_deg": 13.9, "wire_strain_percent": 0, "partner_principal_strains_percent": [0.3, 0.3], "wire_thickness_A": 12.3, "partner_thickness_A": 8.9, "wire_atoms_in_a_full_layer": 16, "wire_atoms_added_at_the_interface": 0, "wires_outer_layers": [{"atoms": 16, "spacing_from_the_partners_first_layer_A": 1.81}], "pairs_across_the_interface": {"Ru-N": {"shortest_A": 2.0, "within_2.6_A": {"pairs_per_nm2": 23.7, "mean_A": 2.21}}, "Ru-Ti": {"shortest_A": 2.84, "within_3.67_A": {"pairs_per_nm2": 36.5, "mean_A": 3.27}}}, "work_of_separation_J_m2": 2.63, "work_of_parting_one_layer_within_the_wire_J_m2": 5.77, "found_by": "learned potentials' searches over translations and the number of the wire's atoms, with the lowest forms relaxed in r²SCAN. The orientation and termination were chosen, and the interface was kept sharp."}, "in_the_perfect_crystal": [{"form": "in place of Ru", "r²SCAN": {"site_without_the_guest": {"neighbours": "12 Ru at a mean 2.67 Å", "Voronoi_volume_A3": 13.5}, "guest_off_that_site_A": 0.73, "guest_to_neighbours_A": {"Ru": [2.14, 2.15, 2.15]}, "guest_Voronoi_volume_A3": 13.5, "largest_move_of_the_host_A": 0.06, "guest_Bader_charge_e": -0.68}}, {"form": "interstitial", "r²SCAN": {"nearest_site_of_the_clean_cell_A": 1.68, "guest_to_neighbours_A": {"Ru": [1.99, 1.99, 1.99, 2.32, 2.32, 2.32]}, "guest_Voronoi_volume_A3": 9.9, "largest_move_of_the_host_A": 0.3, "guest_Bader_charge_e": -0.73, "above_the_lowest_eV": 1.62}}], "at_the_interface": [{"form": "in place of Ru, 1.5 Å from the plane", "such_places_per_nm2": 2.96, "r²SCAN": {"site_without_the_guest": {"neighbours": "2 N at a mean 2.23 Å, 9 Ru at a mean 2.70 Å and 3 Ti at a mean 3.26 Å", "Voronoi_volume_A3": 12.6}, "guest_off_that_site_A": 0.66, "guest_to_neighbours_A": {"Ru": [2.18, 2.18, 2.23], "N": [2.77, 2.86, 3.06]}, "guest_Voronoi_volume_A3": 13.1, "largest_move_of_the_host_A": 0.17, "guest_Bader_charge_e": -0.68, "segregation_energy_eV": -2.37}}, {"form": "in place of Ru, 0.6 Å from the plane", "such_places_per_nm2": 2.96, "r²SCAN": {"site_without_the_guest": {"neighbours": "2 N at a mean 2.34 Å and 9 Ru at a mean 2.66 Å", "Voronoi_volume_A3": 12.6}, "guest_off_that_site_A": 0.75, "guest_to_neighbours_A": {"Ru": [2.12, 2.46], "Ti": [2.14], "N": [2.27, 2.39, 2.53]}, "guest_Voronoi_volume_A3": 12.6, "largest_move_of_the_host_A": 0.38, "guest_Bader_charge_e": -0.71, "segregation_energy_eV": -2.03}}, {"form": "in place of Ru, 0.9 Å from the plane (the tightest site)", "such_places_per_nm2": 0.99, "r²SCAN": {"site_without_the_guest": {"neighbours": "3 N at a mean 2.43 Å, 9 Ru at a mean 2.67 Å and 1 Ti at a mean 2.84 Å", "Voronoi_volume_A3": 12.4}, "guest_off_that_site_A": 0.54, "guest_to_neighbours_A": {"Ru": [2.26, 2.33, 2.38, 2.51, 2.58], "N": [2.48, 2.56, 2.9], "Ti": [2.82]}, "guest_Voronoi_volume_A3": 12.7, "largest_move_of_the_host_A": 0.2, "guest_Bader_charge_e": -0.71, "segregation_energy_eV": -2.01}}, {"form": "in place of Ru, 0.9 Å from the plane", "such_places_per_nm2": 2.96, "r²SCAN": {"site_without_the_guest": {"neighbours": "1 N at a mean 2.10 Å and 9 Ru at a mean 2.66 Å", "Voronoi_volume_A3": 12.7}, "guest_off_that_site_A": 0.7, "guest_to_neighbours_A": {"Ru": [2.17, 2.18, 2.35, 2.59, 2.69], "N": [2.48, 2.5, 2.96], "Ti": [2.98, 3.5, 3.53]}, "guest_Voronoi_volume_A3": 12.9, "largest_move_of_the_host_A": 0.14, "guest_Bader_charge_e": -0.69, "segregation_energy_eV": -1.97}}, {"form": "in place of Ru, 1.2 Å from the plane", "such_places_per_nm2": 2.96, "r²SCAN": {"site_without_the_guest": {"neighbours": "1 N at a mean 2.03 Å and 9 Ru at a mean 2.67 Å", "Voronoi_volume_A3": 12.9}, "guest_off_that_site_A": 0.72, "guest_to_neighbours_A": {"Ru": [2.22, 2.25, 2.27, 2.59, 2.73], "N": [2.61, 2.79, 2.83]}, "guest_Voronoi_volume_A3": 13.0, "largest_move_of_the_host_A": 0.36, "guest_Bader_charge_e": -0.69, "segregation_energy_eV": -1.85}}, {"form": "in place of Ru, 0.9 Å from the plane", "such_places_per_nm2": 2.96, "r²SCAN": {"site_without_the_guest": {"neighbours": "1 N at a mean 2.00 Å and 9 Ru at a mean 2.66 Å", "Voronoi_volume_A3": 12.8}, "guest_off_that_site_A": 0.84, "guest_to_neighbours_A": {"Ru": [2.09, 2.17, 2.55, 2.55], "N": [2.31, 2.7]}, "guest_Voronoi_volume_A3": 13.1, "largest_move_of_the_host_A": 0.17, "guest_Bader_charge_e": -0.68, "segregation_energy_eV": -1.21}}, {"form": "in place of Ru, 2.0 Å from the plane (the roomiest site)", "such_places_per_nm2": 0.99, "r²SCAN": {"site_without_the_guest": {"neighbours": "12 Ru at a mean 2.68 Å and 1 N at a mean 3.62 Å", "Voronoi_volume_A3": 13.6}, "guest_off_that_site_A": 0.95, "guest_to_neighbours_A": {"Ru": [2.17, 2.17, 2.17], "N": [2.67]}, "guest_Voronoi_volume_A3": 14.0, "largest_move_of_the_host_A": 0.22, "guest_Bader_charge_e": -0.7, "segregation_energy_eV": -0.63}}], "lowest_form": {"segregation_energy_eV": {"r²SCAN": -2.37, "PBEsol": -2.3, "RPBE": -2.27}, "agreement": "The methods agree on the sign. In r²SCAN, PBEsol and RPBE the interface binds the guest. They span 0.10 eV, or 4% of the largest."}, "cohesion": {"method": "The cell is parted between its two materials by 13 Å of vacuum, with a dipole correction, and relaxed. The change in the work of separation is the guest's energy on the faces less that in its lowest form at the interface (Rice and Wang's measure), so a positive one strengthens it and a negative one embrittles it. This is ideal brittle parting, with no plasticity, and it matters only as far as the guest gathers there. r²SCAN relaxed 7 forms on the faces, all but one from the potential. The two materials stay joined at the cell's second interface.", "lab_check": "This sort missed its lab check, of the sign of a guest's effect on adhesion. With the guest in the lowest form that counted on either face, r²SCAN (in some cases r²SCAN+rVV10) had the right sign in 12 of 13 cases where it lowers a measured adhesion, and in 6 of 11 where it raises one (3 of 11 before we found values on oxides' faces unsound, and stopped counting them). With the guest kept on the wire's face those were 9 of 13 and 9 of 11. Most of the measurements are loose, and a bare face can be far more reactive than a real one.", "with_the_guest_on_the_face_of_the_wire": {"form": "added, 1.6 Å beyond the outermost plane of the face of Ru", "r²SCAN": {"guest_to_neighbours_A": {"Ru": [2.25, 2.25, 2.26]}, "largest_move_of_the_host_A": 0.04, "guest_Bader_charge_e": -0.67, "change_in_work_function_eV": 0.12, "segregation_energy_eV": -5.02}, "change_in_work_of_separation_eV_per_guest": {"r²SCAN": -2.65, "PBEsol": -2.95, "RPBE": -2.66}, "at_this_coverage": {"r²SCAN": {"J_m2": -0.42, "percent_of_the_clean_work": -15.9}}, "agreement": "The methods agree on the sign. In r²SCAN, PBEsol and RPBE it lowers the work of this parting, which isn't the easiest. They span 0.30 eV, or 10% of the largest."}, "with_the_guest_on_the_face_of_the_other_material": {"form": "added, on an atom of Ti that has come out through the N layer of the face of TiN", "r²SCAN": {"guest_to_neighbours_A": {"Ti": [1.76]}, "largest_move_of_the_host_A": 1.6, "guest_Bader_charge_e": -0.63, "change_in_work_function_eV": 0.07, "segregation_energy_eV": -5.77}, "change_in_work_of_separation_eV_per_guest": {"r²SCAN": -3.41, "PBEsol": -3.3, "RPBE": -3.63}, "at_this_coverage": {"r²SCAN": {"J_m2": -0.54, "percent_of_the_clean_work": -20.5}}, "agreement": "The methods agree on the sign. In r²SCAN, PBEsol and RPBE it lowers the work of separation of the interface. They span 0.33 eV, or 9% of the largest."}}, "structure": {"about": "The lowest form at the interface, relaxed in r²SCAN, in Å, from the guest outwards. The interface is normal to z.", "cell": [[10.817, 0.0, 0.0], [-5.409, 9.368, 0.0], [0.0, 0.0, 21.232]], "atoms": "F 0.00 0.00 0.00; Ru 1.35 -0.77 -1.53; Ru -0.04 1.61 -1.46; Ru -1.43 -0.78 -1.52; Ru 2.72 -0.05 0.56; N -0.13 1.68 2.20; Ru -1.42 -2.33 0.59; Ru 1.37 -2.43 0.59; N -1.02 -1.32 2.33; Ru 1.41 2.41 0.68; Ru -2.86 0.09 0.58; Ru -1.40 2.48 0.67; N 1.91 -0.60 2.31; Ru -0.04 -3.09 -1.47; Ru 2.65 1.59 -1.47; Ru -2.72 1.58 -1.49; Ti -1.36 0.37 3.25; Ru -0.06 0.03 -3.64; Ti 1.48 1.12 3.28; Ti 0.68 -1.75 3.35; N -3.09 0.87 2.40; N 2.78 2.34 2.31; N 1.07 -3.47 2.34; Ru 2.67 -3.09 -1.55; Ru 4.02 -0.76 -1.55; Ru 1.31 3.91 -1.52; Ru -1.38 3.91 -1.51; Ru -2.75 -3.10 -1.54; Ru -4.10 -0.75 -1.55; Ru 2.65 0.02 -3.65; Ru 1.30 -2.32 -3.64; Ru 1.29 2.36 -3.63; Ru -1.41 -2.32 -3.64; Ru -1.40 2.37 -3.63; Ru -2.76 0.02 -3.65; N 0.27 -0.07 4.63; Ru -4.07 -2.26 0.50; Ru -0.02 -4.66 0.57; Ru 4.02 2.36 0.59; Ru 4.04 -2.37 0.50; Ti -0.61 3.30 3.35; Ti -2.21 -2.51 3.41; Ru -4.12 2.40 0.54; N -2.26 3.76 2.33; Ti 3.59 -1.01 3.35; N -3.89 -2.03 2.48; N -1.80 -4.16 2.34; N 0.66 4.51 2.44; Ru 5.31 0.02 0.49; Ru -2.68 -4.61 0.52; N -1.80 2.08 4.65; N 3.99 -2.70 2.47; N -2.63 -0.79 4.69; Ru 2.72 -4.68 0.52; N 4.87 0.17 2.45; Ti -4.30 -0.35 3.36; Ti -3.51 2.54 3.40; N 1.11 2.79 4.66; N -0.56 -2.96 4.67; N 3.17 0.63 4.67; N 2.35 -2.25 4.69; Ti 2.33 4.02 3.37; Ti -0.14 -4.65 3.43; Ti 2.74 -3.92 3.38; Ru -5.45 1.59 -1.53; Ru -4.10 3.93 -1.51; Ru 4.00 2.37 -3.63; Ru 4.00 -2.32 -3.67; Ru -0.06 -4.65 -3.64; Ru -4.11 2.37 -3.64; Ru 1.28 -0.75 -5.80; Ru -0.08 1.58 -5.78; Ru -1.42 -0.76 -5.80; Ti -0.14 1.59 5.83; Ti -0.97 -1.30 5.87; Ti 1.95 -0.57 5.87; Ru 5.38 -3.10 -1.56; N -5.17 3.05 2.28; Ru 5.34 0.03 -3.66; Ru 2.65 -4.66 -3.64; Ru 2.63 1.60 -5.79; Ru -0.07 -3.10 -5.81; Ru -2.78 1.58 -5.79; Ti -3.04 0.88 5.87; N -4.72 1.36 4.69; Ti 1.09 -3.45 5.88; Ti 2.80 2.31 5.87; Ru 3.98 -0.75 -5.80; Ru 2.62 -3.09 -5.81; Ru 1.27 3.93 -5.80; Ru -1.44 3.92 -5.80; Ru -2.78 -3.10 -5.81; Ru -4.13 -0.76 -5.80; N -1.38 0.39 7.05; Ru 5.47 -4.64 0.52; N 5.27 -1.52 4.73; N 1.54 1.11 7.05; Ti 5.65 -3.19 3.35; N 0.71 -1.77 7.08; Ti -2.23 3.78 5.88; Ti -3.87 -2.00 5.92; N -3.88 4.24 4.67; Ti 0.71 4.48 5.89; Ti -1.78 -4.20 5.88; Ti -6.39 1.86 3.41; Ti 4.02 -2.73 5.92; Ti 4.86 0.16 5.91; N -0.54 3.28 7.05; N 4.44 -4.40 4.70; N -2.20 -2.49 7.09; Ru -0.09 0.03 -7.90; Ru -6.79 3.92 -1.50; Ru 6.70 -2.31 -3.67; Ru 5.36 -4.66 -3.66; N 3.63 -1.04 7.12; Ru -4.13 3.93 -5.81; Ru -5.48 1.59 -5.81; N -3.46 2.55 7.08; N -4.29 -0.34 7.13; Ru 2.63 0.04 -7.92; Ru 1.25 2.37 -7.91; Ru 1.26 -2.31 -7.95; Ru -1.44 2.36 -7.91; Ti -5.12 3.06 5.89; Ru -1.46 -2.32 -7.93; Ru -2.80 0.01 -7.92; Ti 0.28 -0.10 8.41; Ru 5.33 -3.10 -5.80; N 2.37 4.00 7.08; N -0.12 -4.65 7.11; N 2.79 -3.93 7.10; Ti -1.77 2.10 8.41; Ti -2.62 -0.77 8.46; Ti -0.51 -2.97 8.37; Ti 1.17 2.78 8.41; N -6.80 3.52 4.67; Ti 2.38 -2.29 8.38; Ti 3.19 0.59 8.46; Ru 3.96 -2.30 -7.95; Ru 3.98 2.37 -7.93; Ru -0.09 -4.66 -7.95; Ru -4.15 2.37 -7.94; N -0.11 1.59 9.28; N -0.95 -1.30 9.34; N 7.35 -3.69 4.71; Ru 2.60 -4.64 -7.93; N 1.92 -0.61 9.34; Ru 5.32 0.03 -7.94; N 5.69 -3.20 7.13; Ti -4.71 1.38 8.38; N -6.37 1.83 7.10; Ru -6.84 3.93 -5.81; N -3.03 0.93 9.34; Ru 8.06 -4.66 -3.65; N 2.82 2.30 9.34; Ru 1.32 -0.69 -9.97; Ru -0.11 1.59 -9.96; Ru -1.38 -0.81 -9.98; Ti 5.30 -1.53 8.50; Ti -3.86 4.22 8.37; N 1.14 -3.47 9.49; N -2.18 3.77 9.34; N 0.78 4.45 9.34; N -3.80 -2.04 9.50; Ru 2.61 1.68 -9.98; Ru -2.80 1.50 -9.97; Ru -0.07 -3.10 -10.00; N -1.76 -4.17 9.49; Ti 4.52 -4.42 8.46; Ru 5.30 -4.65 -7.92; Ru 6.66 -2.32 -7.95; N 4.00 -2.76 9.50; N 4.88 0.21 9.50; Ru 1.16 3.97 -9.97; Ru 3.98 -0.66 -10.02; Ru -1.54 3.89 -9.98; Ru 2.56 -3.07 -10.08; Ru -4.10 -0.82 -10.02; Ru -2.81 -3.14 -10.08; N -5.11 3.04 9.49; Ti -6.77 3.53 8.37; Ru -4.19 3.90 -10.00; Ru -5.48 1.61 -10.08; Ru 5.21 -3.12 -10.02; Ti 7.42 -3.68 8.38; Ru 8.02 -4.65 -7.94; Ru -6.88 3.97 -10.00"}, "run_times": ["relaxations with the learned potential PET-MAD, which propose the guest's sites, 4 runs (96 to 187 atoms): 73 to 864 s each on 16 vCPUs (AMD EPYC).", "r²SCAN relaxation, 6 runs (96 to 97 atoms): 98 to 581 s each on 8 vCPUs (AMD EPYC).", "r²SCAN single point, with a search for lower electronic states, in the DFT code, 3 runs (96 to 97 atoms): 32 to 35 s each on one H200.", "PBEsol stresses of the perfect crystal, for its lattice, in the DFT code (2 atoms): 13 s on 16 vCPUs (AMD EPYC).", "PBEsol single point, with a search for lower electronic states, in the DFT code, 2 runs (96 atoms): 569 to 677 s each on 8 vCPUs (AMD EPYC).", "RPBE stresses of the perfect crystal, for its lattice, in the DFT code (2 atoms): 13 s on 16 vCPUs (AMD EPYC).", "RPBE single point, with a search for lower electronic states, in the DFT code, 2 runs (96 atoms): 547 to 587 s each on 8 vCPUs (AMD EPYC).", "r²SCAN relaxation, 10 runs (187 to 188 atoms): 533 to 1,724 s each on 16 vCPUs (AMD EPYC, Intel Xeon).", "r²SCAN single point, with a search for lower electronic states, in the DFT code (187 atoms): 2,532 s on 16 vCPUs (Intel Xeon).", "r²SCAN relaxation, 11 runs (187 to 188 atoms): 17 to 32 s each on one H100.", "r²SCAN single point, with a search for lower electronic states, in the DFT code, 11 runs (187 to 188 atoms): 54 to 108 s each on one H100.", "PBEsol single point, with a search for lower electronic states, in the DFT code, 6 runs (187 to 188 atoms): 30 to 47 s each on one H100.", "RPBE single point, with a search for lower electronic states, in the DFT code, 6 runs (187 to 188 atoms): 34 to 50 s each on one H100."]}